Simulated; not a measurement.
{"formula": "Cu3MgScSe4", "space_group": "P-43m", "property": "refractive index and optical absorption", "method": {"name": "r²SCAN by independent particles, moved to HSE06's gap, without excitons, local fields, phonons or spin–orbit coupling", "program": "dft", "known_error": "In our tests on 54 crystals with direct gaps over 1.2 eV, it missed the refractive index measured below the gap by 3% on average, while Abbe numbers were about a quarter too high, and absorption near the edge was often only half the measured."}, "notes": ["The onsets share the error of HSE06's gap. In our tests on 80 compounds of Cu or Ag, HSE06 missed the measured gap by 0.35 eV on average, and was usually too narrow.", "The remaining notes are on the crystal's structure and ground state.", "r²SCAN puts Cu's and Ag's filled d levels too high, so such a compound's gap is typically 0.6 to 1.1 eV too narrow, and can close."], "caution": "Some of these results are doubtful; see the notes after them.", "values": {"refractive_index_at_long_wavelengths": 2.5, "electronic_permittivity": 6.27, "refractive_index_at_589_nm": 2.73, "abbe_number": null, "onset_of_direct_absorption_at_1_per_μm_eV": 2.44, "onset_above_band_gap_eV": 0.02, "onset_of_direct_absorption_at_10_per_μm_eV": 3.46, "direct_absorption_at_589_nm_per_μm": 0, "efficiency_of_an_ideal_solar_cell_0.5_μm_thick_by_direct_absorption_percent": 13.5}, "structure": {"cell": {"a": 5.816}, "sites": [["Cu", "3c", 0, 0.5, 0.5], ["Mg", "1a", 0, 0, 0], ["Sc", "1b", 0.5, 0.5, 0.5], ["Se", "4e", 0.252, 0.252, 0.252]], "relaxed_in": "r²SCAN", "starting_structure": "a calculated one from the Alexandria database"}, "ground_state": {"method": "r²SCAN", "program": "dft", "energy_above_hull_meV_per_atom": 96, "magnetic_order": "none"}, "notes_on_the_results": {"notes": ["Every transition is moved up by 0.85 eV, which makes the least direct gap 2.42 eV, as in HSE06. That is also its band gap.", "The transition across r²SCAN's least direct gap, at Γ, is allowed: its Kane energy 2|p|²/m is 3.99 eV, as a mean over polarisations. That is summed over the 3 transitions within about 0.03 eV of the lowest.", "Up to 9 eV, the mean ε₂, smoothed by 0.1 eV, has peaks of 8.8 at 4.2 eV, 9.5 at 6.6 eV and 8.2 at 8.5 eV.", "The index rises by 0.2645 from 656 to 486 nm, for an Abbe number of 6.5, which doesn't count, since the crystal absorbs at or near those wavelengths.", "Sunlight (AM1.5G) offers 7.2 mA/cm² above the band gap of 2.42 eV, of which a film 500 nm thick on a mirror, with no reflection at its front, absorbs 6.9. With only the radiative loss of a perfect absorber with that gap, a film's efficiency would be 13.5%."]}, "run_times": {"this_property": ["HSE06 single point with band energies (9 atoms, 54 k-points, bands at 2 k-points): 21 s on 16 vCPUs (AMD EPYC).", "r²SCAN single point with independent-particle optics, 2 runs (9 atoms, 5×5×5 k-mesh): 15 s (1 k-point for the optics, 21 empty bands) and 1.8 min (43 empty bands, k·p interpolation between the k-points) on 4 vCPUs (AMD EPYC).", "Together these used 14 vCPU-minutes."]}}